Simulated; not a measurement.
{"formula": "Rh2CuSn", "space_group": "Fm-3m", "property": "shifts of the vibrations at Γ with pressure", "method": {"name": "harmonic modes at Γ, from force constants by perturbation theory in r²SCAN, in cells with 2% less and more volume, with the shape and atoms relaxed", "program": "The DFT code, with our own scripts for the modes and their slopes", "known_error": "In our only test on a metal, Sb, the slope was nearly twice the measured one, while in 14 insulators without moments, half of 62 measured slopes, all under 10 cm⁻¹ per GPa, were met within 0.4."}, "notes": ["A Grüneisen parameter is −d ln ν/d ln V, and a slope is that times the frequency over the bulk modulus, both at zero pressure and 0 K.", "In our tests on 20 non-magnetic metals in r²SCAN, 1.5 times the k-points along each axis changed the highest line's Grüneisen parameter by 3% or less in 18, and by 10 and 14% in the other two.", "In our tests, two codes' Grüneisen parameters differed by up to 0.15 for lines above 170 cm⁻¹, and mostly by up to 0.4 for those from 90 to 150, and none under 90 was compared.", "The k-points can move a metal's low modes far: in our tests a denser mesh raised one by half in one metal, and made a large imaginary one real in another.", "The values leave out spin–orbit coupling."], "caution": "Some of these results are doubtful; see the notes after them.", "structure": {"cell": {"a": 6.154}, "sites": [["Rh", "8c", 0.25, 0.25, 0.25], ["Cu", "4a", 0, 0, 0], ["Sn", "4b", 0.5, 0.5, 0.5]], "relaxed_in": "r²SCAN", "starting_structure": "a measured one from the Crystallography Open Database"}, "values": {"highest_mode_slope_cm-1_per_GPa": 2.4, "highest_mode_gruneisen_parameter": 2.3, "least_gruneisen_parameter_of_modes_from_50_cm-1": 2.24, "modes": [{"frequency_cm-1": 171, "symmetry": "T2g", "allowed_in": "Raman", "gruneisen_parameter": 2.63, "slope_cm-1_per_GPa": 2.2, "kinetic_energy_and_motion": "Rh 100%"}, {"frequency_cm-1": 181, "symmetry": "T1u", "allowed_in": "infrared", "gruneisen_parameter": 2.24, "slope_cm-1_per_GPa": 2.0, "kinetic_energy_and_motion": "Cu 74%, Sn 24%"}, {"frequency_cm-1": 210, "symmetry": "T1u", "allowed_in": "infrared", "gruneisen_parameter": 2.3, "slope_cm-1_per_GPa": 2.4, "kinetic_energy_and_motion": "Rh 46%, Sn 45%"}], "bulk_modulus_GPa": 199}, "ground_state": {"method": "r²SCAN", "program": "dft", "energy_above_hull_meV_per_atom": 0, "magnetic_order": "none"}, "notes_on_the_results": {"notes": ["If it's really a metal, free electrons largely hide the infrared lines.", "A separate calculation of its harmonic spectrum, by frozen waves, found no imaginary mode at its own wavevectors."]}, "run_times": {"this_property": ["r²SCAN relaxation in a fixed cell, 3 runs (4 atoms, 15×15×15 k-mesh, 1 step): 15 to 16 s each on 4 vCPUs (Intel Xeon), summing to 47 s.", "r²SCAN DFPT Γ-point phonons with their ground state, 3 runs (4 atoms, 15×15×15 k-mesh): 94 s to 1.9 min each on 16 vCPUs (AMD EPYC), summing to 5.3 min.", "Together these used 89 vCPU-minutes."]}}